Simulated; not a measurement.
{"formula": "C26H34Cl4NOPPd", "space_group": "P1", "property": "spin–orbit splittings at the band edges", "method": {"name": "r²SCAN with spin–orbit coupling", "program": "dft", "known_error": "In our tests on 11 semiconductors with no atom heavier than tellurium, r²SCAN's split-off energies were typically 5% under the measured ones (in Carrier and Wei, arXiv:cond-mat/0403409), while its gaps are usually too narrow, and its spin splittings have had only one test against measurement (Sakano et al., arXiv:1205.3005)."}, "notes": ["The bands, and so the gap, were made self-consistent with spin–orbit coupling, with no atom moved.", "Coordinates of k are in the reciprocal axes of the conventional cell.", "The remaining notes are on the crystal's structure and ground state.", "In a crystal of molecules, the gap in r²SCAN+rVV10 was typically 35 to 45% narrower than by G₀W₀ in our tests."], "values": {"r²SCAN_gap_without_the_coupling_eV": 2.74, "r²SCAN_gap_with_the_coupling_eV": 2.72, "valence_top_at": "near k = (0.08, −0.17, 0.42)", "conduction_bottom_at": "zone-boundary point k = (0.5, −0.5, 0)", "valence_spin_splitting_meV": 13, "valence_spin_splitting_coefficient_α_eV_Å": 0.08, "conduction_spin_splitting_meV": 0, "conduction_spin_splitting_coefficient_α_eV_Å": "under 0.05"}, "structure": {"cell": {"a": 8.186, "b": 8.725, "c": 9.841, "alpha": 92.59, "beta": 101.18, "gamma": 96.25}, "sites": [["N", "1a", 0.006, -0.0046, 0.0005], ["H", "1a", 0.0033, 0.5212, 0.9801], ["H", "1a", 0.0731, 0.7926, 0.9127], ["H", "1a", 0.116, 0.4185, 0.8774], ["H", "1a", 0.1685, 0.9722, 0.7639], ["H", "1a", 0.1886, 0.4304, 0.1873], ["H", "1a", 0.1967, 0.23, 0.2075], ["H", "1a", 0.2363, 0.7295, 0.4416], ["H", "1a", 0.2878, 0.3221, 0.0777], ["H", "1a", 0.2535, 0.0637, 0.5673], ["H", "1a", 0.3042, 0.0223, 0.3425], ["H", "1a", 0.3348, 0.2547, 0.6325], ["H", "1a", 0.3504, 0.9543, 0.12], ["H", "1a", 0.4387, 0.7808, 0.5564], ["H", "1a", 0.4278, 0.0979, 0.7082], ["H", "1a", 0.4172, 0.4643, 0.8387], ["H", "1a", 0.4034, 0.6705, 0.0176], ["H", "1a", 0.4752, 0.1061, 0.0594], ["H", "1a", 0.5589, 0.934, 0.1061], ["H", "1a", 0.549, 0.8406, 0.8043], ["H", "1a", 0.6313, 0.2853, 0.8851], ["H", "1a", 0.6144, 0.7012, 0.2385], ["H", "1a", 0.6926, 0.2722, 0.6536], ["H", "1a", 0.685, 0.9903, 0.9075], ["H", "1a", 0.6696, 0.6012, 0.7122], ["H", "1a", 0.6838, 0.9664, 0.7271], ["H", "1a", 0.7894, 0.7308, 0.9392], ["H", "1a", 0.7837, 0.7354, 0.6266], ["H", "1a", 0.8347, 0.5296, 0.2806], ["H", "1a", 0.8894, 0.6062, 0.7337], ["H", "1a", 0.8945, 0.3889, 0.842], ["H", "1a", 0.96, 0.4076, 0.4573], ["H", "1a", 0.9669, 0.3245, 0.6182], ["H", "1a", 0.9588, 0.9527, 0.6679], ["H", "1a", 1.0273, 0.224, 0.4799], ["Pd", "1a", 0.9855, 0.9378, 0.1957], ["C", "1a", 0.0135, 0.1302, 0.9519], ["C", "1a", 0.0146, 0.2845, 0.0274], ["C", "1a", 0.0378, 0.9758, 0.7707], ["C", "1a", 0.1836, 0.3182, 0.1324], ["C", "1a", 0.33, 0.6946, 0.5249], ["C", "1a", 0.3688, 0.1397, 0.6096], ["C", "1a", 0.4313, 0.0804, 0.3742], ["C", "1a", 0.4852, 0.1465, 0.5092], ["C", "1a", 0.4762, 0.0159, 0.1333], ["C", "1a", 0.5074, 0.4781, 0.9361], ["C", "1a", 0.5009, 0.5947, 0.0356], ["C", "1a", 0.537, 0.0847, 0.279], ["C", "1a", 0.629, 0.3783, 0.9616], ["C", "1a", 0.618, 0.6113, 0.1598], ["C", "1a", 0.6493, 0.2192, 0.5489], ["C", "1a", 0.6742, 0.9049, 0.8205], ["C", "1a", 0.702, 0.1564, 0.3229], ["C", "1a", 0.7479, 0.3944, 0.0864], ["C", "1a", 0.7608, 0.2242, 0.4587], ["C", "1a", 0.7416, 0.5125, 0.185], ["C", "1a", 0.7869, 0.6776, 0.7234], ["C", "1a", 0.8067, 0.7938, 0.848], ["C", "1a", 0.8702, 0.2804, 0.1078], ["C", "1a", 0.9378, 0.2992, 0.5062], ["C", "1a", 0.9861, 0.8772, 0.8831], ["C", "1a", 1.0054, 0.411, 0.9244], ["P", "1a", 0.8493, 0.1383, 0.2125], ["O", "1a", 0.0225, 0.1334, 0.8187], ["Cl", "1a", 0.1399, 0.7276, 0.1777], ["Cl", "1a", 0.234, 0.6676, 0.6719], ["Cl", "1a", 0.3987, 0.5221, 0.4674], ["Cl", "1a", 0.9516, 0.8709, 0.4125]], "relaxed_in": "r²SCAN+rVV10", "starting_structure": "a measured one from the Crystallography Open Database"}, "ground_state": {"method": "r²SCAN+rVV10", "program": "dft", "energy_above_hull_meV_per_atom": 159, "magnetic_order": "none"}, "notes_on_the_results": {"notes": ["Without the coupling, neither edge is a threefold level that lies clear of the other bands, so no split-off energy is given.", "Spins at the valence edge: the band's two branches lie 13 meV apart. The edge lies 0.140 Å⁻¹ from the zone-boundary point k = (0, 0, 0.5), where time reversal makes them meet, and 4.1 meV higher than the band there. Near that point they part by 2αk, with a linear coefficient α of 0.08 eV Å roughly along [3 −2 0] and next to nothing across it. The spins keep mostly to one axis, along [0 3 1]. Their component along it makes up 99% of their squared length, with each direction of k weighted by its splitting squared. Rashba's pattern makes up 28% of the spins' squared length, with the same weights.", "Spins at the conduction edge: the band's two branches lie within 1 meV of each other. Near the zone-boundary point k = (0.5, −0.5, 0) they have no splitting that is linear in k, or one with a coefficient under 0.05 eV Å. The fit gives about 0.020, which is too small to be resolved here."]}, "run_times": {"this_property": ["r²SCAN single point, 2 runs (68 atoms): 12 s (18 k-points) and 60 s (60 k-points) on 16 vCPUs.", "r²SCAN single point with band energies, 2 runs (68 atoms, 18 k-points): 89 s (bands at 66 k-points) and 91 s (bands at 95 k-points) on 16 vCPUs (Intel Xeon).", "r²SCAN+SOC single point with band energies (68 atoms, 18 k-points, with a search for the band edges over many further k-points): 6.0 min on 16 vCPUs (Intel Xeon).", "Together these used 2.7 vCPU-hours."]}}